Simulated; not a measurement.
{"property": "core-level binding energies and their shifts (XPS)", "surface": "hydroxylated β-Ga₂O₃(010), with 5.8 terminal OH and 5.8 bridging OH per nm²", "species": "What this step leaves on the surface.", "step": "First ligand exchange, on hydroxylated β-Ga₂O₃(010), with 5.8 terminal OH and 5.8 bridging OH per nm²: Si₂Cl₆ binds at O–H and loses Cl as HCl", "equation": "O–H* + Si₂Cl₆ → O–Si(SiCl₃)Cl₂* + HCl", "notation": "A star marks what is bound to the surface. SiCl₃ is trichlorosilyl.", "molecules": ["Si₂Cl₆, hexachlorodisilane (HCDS)", "HCl, hydrogen chloride"], "structure_from": "r²SCAN+rVV10 in our DFT code relaxed it, after a search with a learned potential. In that functional the step's energy is -0.85 eV, where a negative one is downhill. That doesn't show that the step occurs, and the product may have lower forms.", "series": ["Core levels after a step on several surfaces: Si₂Cl₆ binds at X–H and loses Cl as HCl, changing the surface", "Core levels after a step on hydroxylated β-Ga₂O₃(010), with 5.8 terminal OH and 5.8 bridging OH per nm²: a precursor of Si binds at O–H and loses Cl as HCl, changing the rest of the precursor"], "slab": "The slab was cut from the bulk crystal, with 6 planes, of which the lowest 2 are held. Water was split on it, at places that were sought with the learned potential PET-MAD and ranked in r²SCAN+rVV10. Its back has the same ending, which is held too. Here its cell has 88 O, 48 Ga, 31 H, 2 Si and 5 Cl in all, on 1.37 nm², which makes 0.73 of the added species per nm². The clean face is metastable, as a rearranged form of a slab of 168 atoms lies about 0.9 eV lower in r²SCAN+rVV10.", "definition": "A binding energy is the energy that takes one electron out of that atom's core shell, with the other electrons relaxed and the nuclei held, as in the main line of an X-ray photoelectron spectrum (XPS). It counts from the clean face's vacuum level, with the substrate's own lines held where they are on the clean face, as spectra are aligned in practice. A measured spectrum counts from the sample's Fermi level, and so lies several eV lower, so it's the distances between the lines here, the substrate's included, that compare with one. A shift is this line less the other, so that a positive one is a higher binding energy. Its initial-state part is the change in the depth of the shell's Kohn–Sham level without a hole, and its final-state part is the rest, which is negative where the hole is better screened. Satellites, multiplets and vibrations are left out.", "method": "Plane-wave PAW DFT in VASP 6.6.1, in r²SCAN, HSE06 and PBEsol, all on that one structure, with a cutoff of 450 eV, real-space projectors, Gaussian smearing of 0.05 eV, the Γ point, and the Coulomb kernel cut off across the vacuum. The PAW files are O, Ga_d, H, Si_GW and Cl_GW. Each energy is the difference of two self-consistent total energies, with and without the hole (ΔSCF). The hole is spherical and has no spin, and the rest of the core is frozen. The runs have no spin. The electron leaves the slab. Our own classical correction turns the thin slab, with a hole in every cell, into a thick solid with one hole. It treats the hole as a charge in a layered dielectric (after Komsa and Pasquarello, Phys. Rev. Lett. 110, 095505, 2013), whose permittivity is the slab's own answer to a field in r²SCAN. With a hole the bands' fillings are held, with few or no empty bands, so VASP's warnings of too few bands and of their order are expected. The energy is minimised until a step gains under 3 meV, or for at most 16 steps (twice, if those still gain over 30), in PBEsol from the ground state's orbitals, and then in each other functional from the last one's. That aims at the state which grows out of the ground state, though where the hole pulls an empty level down, electrons can drift into it. Charges are Bader's, from critic2, and count the hole's own. They're only a rough guide to a shift, since a hole makes its atom's basin swell, and the border between two atoms of one element moves easily. So a species' gain of Bader electrons overstates what the hole draws from the slab, most of all where its atom is bonded to the surface. A bond here is a distance within about 0.4 Å of the sum of two covalent radii. For H that is 0.3 Å, so a line's fragment may be named without an H that bridges to the surface.", "scale": "The calculation gives only differences, so each functional is made to match one measured line of each element, which no shift depends on: Si 2p3/2 at 107.1 eV in SiH4 gas (our estimate from the 107.3 eV that Ozaki et al., 2016 give for Si 2p, which we take for the doublet's centre); Cl 2p3/2 at 207.39 eV in HCl gas (as given by Beach, 1985); O 1s at 539.9 eV in H2O gas (as given by Ozaki et al., 2016); Ga 2p3/2 at 1116.4 eV from the Fermi level in gallium (as given by the X-Ray Data Booklet), with HSE06 made to match r²SCAN on GaMe3 gas instead. ", "known_errors": "Our lab check was on OH, water and small molecules on oxides, half of them on TiO₂. r²SCAN missed 14 measured shifts between two lines of one element in one sample by 0.30 eV on average, or 11% of their mean size (HSE06 by 0.31 eV and PBEsol by 0.29 eV), and by 1.1 at most, and had the right sign in 14 of the 14 of 0.2 eV or more. It missed 4 distances between lines of unlike elements by 0.34 eV on average, or 0.16% (HSE06 by 0.26 eV and PBEsol by 0.53 eV), and by 0.5 at most. That met our own marks. It had no case like this one, with such a species on this sort of substrate, so these values' errors may be larger. The scale of Ga is set in a metallic crystal, and carries over to other materials less well. On such scales r²SCAN's binding energies of gases were off from measurements by -0.1 to +0.1 eV for Sn, -1.2 to -0.3 eV for Ti, -1.1 to -0.3 eV for Cr, +0.3 to +0.4 eV for Fe and +0.2 to +0.9 eV for Co (at most 0.3%), and no other element was tested. A distance between such a line and another element's has that error too, and shifts between like compounds should be surer. On the molecules by which we chose the PAW files, r²SCAN's shifts differed on average from those of all-electron PySCF, whose whole core relaxes, by 0.18 eV for Si (7%; 6 molecules; 0.11 eV in the final-state part alone), 0.09 eV for Cl (3%; 7 molecules; 0.03 eV in the final-state part alone), 0.03 eV for O (2%; 8 molecules; 0.05 eV in the final-state part alone) and 0.04 eV for Ga (2%; 4 molecules; 0.29 eV in the final-state part alone). In tests on a few insulators and semiconductors, a line moved by 0.03 eV on average and 0.16 at most with the holes twice as far apart, at the same coverage (21 holes, in PBEsol); by 0.03 eV on average and 0.10 at most with a thicker slab (9 holes, in PBEsol); by 0.01 eV on average and 0.08 at most with a finer k-mesh (15 holes, in PBEsol); by 0.03 eV on average and 0.13 at most with a cutoff of 600 eV and exact projectors (9 holes, in r²SCAN). Between our thin slabs of one compound, the distance of the substrate's own lines from each other varies by up to about 0.4 eV (0.7 in SrTiO₃). No shift of a surface species from a free molecule was checked against measurements, and such a one also has the error of the face's vacuum level. The lines are for this coverage, and include the field of the species in the other cells. In three PBEsol tests outside metals, a quarter of the coverage moved a line by 0.14 to 0.37 eV, or 14 to 27% of the species' change to the vacuum level. A line also depends on its structure: bonds 0.02 Å shorter moved one molecule's Hf 4f by 0.22 eV.", "substrate": {"about": "Its own lines are of a hole on one atom near the clean slab's middle, which is only 6 Å under its outermost atoms, moved by their initial-state shifts to the mean of that element's atoms there.", "binding_energy_eV": {"Ga 2p3/2": {"r²SCAN": 1122.49, "HSE06": 1122.66, "PBEsol": 1122.23}, "O 1s": {"r²SCAN": 535.74, "HSE06": 535.76, "PBEsol": 535.77}}, "standard_deviation_of_those_atoms'_levels_in_r²SCAN_eV": {"Ga": 0.1, "O": 0.19}, "electronic_permittivity_in_the_slab's_middle_in_r²SCAN": 3.7, "change_of_the_vacuum_level_from_the_clean_face's_in_r²SCAN_eV": 0.58}, "lines": [{"line": "Si 2p3/2", "atom": "Si1", "which_is": "Si in Cl5Si2, bonded to 2 Cl and Si, and to 2 O of the surface", "atoms_like_it_with_itself": 1, "bond_lengths_ang": {"Cl": [2.08, 2.32], "Si": [2.34], "surface O": [1.65, 1.8]}, "height_over_the_clean_face's_outermost_heavy_atom_ang": 0.9, "binding_energy_eV": {"r²SCAN": 107.34, "HSE06": 107.49, "PBEsol": 107.16}, "shifts": [{"from": "free Si2Cl6's Si bonded to 3 Cl and Si", "eV": {"r²SCAN": -1.84, "HSE06": -1.81, "PBEsol": -1.89}, "initial-state_part_in_r²SCAN_eV": -0.94, "final-state_part_in_r²SCAN_eV": -0.9}], "in_r²SCAN": {"bader_charge_without_and_with_the_hole_e": [2.56, 1.72], "species'_gain_of_bader_electrons_with_the_hole": 0.37, "correction_for_the_hole's_images_already_included_eV": 2.78}}, {"line": "Cl 2p3/2", "atom": "Cl2", "which_is": "Cl in Cl5Si2, bonded to Si", "atoms_like_it_with_itself": 1, "bond_lengths_ang": {"Si": [2.32]}, "hydrogen_bonds": ["accepted from O, 2.60 Å from the H"], "height_over_the_clean_face's_outermost_heavy_atom_ang": 1.4, "binding_energy_eV": {"r²SCAN": 203.34, "HSE06": 203.35, "PBEsol": 203.35}, "shifts": [{"from": "free Si2Cl6's Cl bonded to Si", "eV": {"r²SCAN": -3.11, "HSE06": -3.12, "PBEsol": -3.07}, "initial-state_part_in_r²SCAN_eV": -1.85, "final-state_part_in_r²SCAN_eV": -1.26}], "in_r²SCAN": {"bader_charge_without_and_with_the_hole_e": [-0.74, -0.01], "species'_gain_of_bader_electrons_with_the_hole": 0.15, "correction_for_the_hole's_images_already_included_eV": 2.79}}, {"line": "Cl 2p3/2", "atom": "Cl3", "which_is": "Cl in Cl5Si2, bonded to Si", "atoms_like_it_with_itself": 4, "bond_lengths_ang": {"Si": [2.03]}, "height_over_the_clean_face's_outermost_heavy_atom_ang": 4.3, "binding_energy_eV": {"r²SCAN": 204.99, "HSE06": 205.01, "PBEsol": 204.92}, "shifts": [{"from": "free Si2Cl6's Cl bonded to Si", "eV": {"r²SCAN": -1.47, "HSE06": -1.45, "PBEsol": -1.51}, "initial-state_part_in_r²SCAN_eV": -0.73, "final-state_part_in_r²SCAN_eV": -0.74}], "in_r²SCAN": {"bader_charge_without_and_with_the_hole_e": [-0.73, 0.03], "species'_gain_of_bader_electrons_with_the_hole": 0.12, "range_of_the_like_atoms'_initial-state_shifts_from_this_one_eV": [-0.28, 0.17], "correction_for_the_hole's_images_already_included_eV": 3.07}}, {"line": "Si 2p3/2", "atom": "Si4", "which_is": "Si in Cl5Si2, bonded to 3 Cl and Si", "atoms_like_it_with_itself": 1, "bond_lengths_ang": {"Cl": [2.03, 2.06, 2.08], "Si": [2.34]}, "height_over_the_clean_face's_outermost_heavy_atom_ang": 2.4, "binding_energy_eV": {"r²SCAN": 107.63, "HSE06": 107.78, "PBEsol": 107.47}, "shifts": [{"from": "free Si2Cl6's Si bonded to 3 Cl and Si", "eV": {"r²SCAN": -1.55, "HSE06": -1.52, "PBEsol": -1.58}, "initial-state_part_in_r²SCAN_eV": -0.73, "final-state_part_in_r²SCAN_eV": -0.82}], "in_r²SCAN": {"bader_charge_without_and_with_the_hole_e": [1.92, 1.35], "species'_gain_of_bader_electrons_with_the_hole": 0.13, "correction_for_the_hole's_images_already_included_eV": 2.93}}, {"line": "O 1s", "atom": "O5", "which_is": "surface O bonded to H and Ga, and to Si of the species", "atoms_like_it_with_itself": 1, "bond_lengths_ang": {"H": [1.0], "Ga": [1.93], "species Si": [1.8]}, "hydrogen_bonds": ["donated to O, 1.64 Å from the H"], "height_over_the_clean_face's_outermost_heavy_atom_ang": 0.2, "binding_energy_eV": {"r²SCAN": 537.21, "HSE06": 537.22, "PBEsol": 537.16}, "shifts": [{"from": "the substrate's own line", "eV": {"r²SCAN": 1.47, "HSE06": 1.47, "PBEsol": 1.39}, "initial-state_part_in_r²SCAN_eV": 0.75, "final-state_part_in_r²SCAN_eV": 0.72}], "in_r²SCAN": {"bader_charge_without_and_with_the_hole_e": [-1.47, -0.96], "correction_for_the_hole's_images_already_included_eV": 2.67}}, {"line": "Ga 2p3/2", "atom": "Ga6", "which_is": "surface Ga bonded to 5 O", "atoms_like_it_with_itself": 1, "bond_lengths_ang": {"O": [1.84, 1.87, 1.93, 1.94, 2.1]}, "height_over_the_clean_face's_outermost_heavy_atom_ang": -1.6, "binding_energy_eV": {"r²SCAN": 1122.82, "HSE06": 1122.99, "PBEsol": 1122.55}, "shifts": [{"from": "the substrate's own line", "eV": {"r²SCAN": 0.33, "HSE06": 0.33, "PBEsol": 0.32}, "initial-state_part_in_r²SCAN_eV": 0.24, "final-state_part_in_r²SCAN_eV": 0.09}], "in_r²SCAN": {"bader_charge_without_and_with_the_hole_e": [1.95, 2.35], "correction_for_the_hole's_images_already_included_eV": 2.51}}, {"line": "O 1s", "atom": "O7", "which_is": "surface O bonded to 2 Ga, and to Si of the species", "atoms_like_it_with_itself": 1, "bond_lengths_ang": {"Ga": [1.82, 2.1], "species Si": [1.65]}, "height_over_the_clean_face's_outermost_heavy_atom_ang": -0.6, "binding_energy_eV": {"r²SCAN": 536.25, "HSE06": 536.27, "PBEsol": 536.29}, "shifts": [{"from": "the substrate's own line", "eV": {"r²SCAN": 0.51, "HSE06": 0.51, "PBEsol": 0.52}, "initial-state_part_in_r²SCAN_eV": 0.19, "final-state_part_in_r²SCAN_eV": 0.32}], "in_r²SCAN": {"bader_charge_without_and_with_the_hole_e": [-1.45, -0.87], "correction_for_the_hole's_images_already_included_eV": 2.62}}], "agreement_of_the_functionals": {"shifts_whose_sign_they_agree_on": 7, "shifts_whose_sign_they_disagree_on": 0, "their_mean_span": "0.05 eV, or 3% of the shifts' mean size"}, "clean_face's_top_atoms'_binding_energies_in_r²SCAN_eV": ["O bonded to H and Ga, 0.2 Å deep: 536.30", "O bonded to H and Ga, 0.6 Å deep: 536.90", "Ga bonded to 4 O, 1.6 Å deep: 1122.52", "O bonded to H and 2 Ga, 1.7 Å deep: 536.92", "Ga bonded to 5 O, 1.9 Å deep: 1122.60", "Ga bonded to 6 O, 3.2 Å deep: 1122.49", "O bonded to 3 Ga, 1.9 Å deep: 535.66", "O bonded to 4 Ga, 3.3 Å deep: 535.92", "Ga bonded to 4 O, 3.4 Å deep: 1122.70"], "structure": {"about": "In Å, with z along the outward normal. The atoms with lines are numbered, and the rest of the species and the slab's nearest atoms follow.", "cell_ang": [[11.595, 0.0, 0.0], [-2.913, 11.854, 0.0], [0.0, 0.0, 26.0]], "atoms": ["Si1 0.00 0.00 0.00", "Cl2 2.01 1.05 0.50", "Cl3 1.14 -1.06 3.37", "Si4 0.52 -1.68 1.54", "O5 -1.47 -0.82 -0.65", "Ga6 -0.95 -1.32 -2.44", "O7 0.65 -0.37 -1.47", "Cl -1.04 -2.98 1.83", "Cl 2.03 -2.80 0.68", "Cl -1.07 1.69 0.57", "H -2.41 -0.54 -0.52", "Ga 1.55 0.74 -2.61", "O 0.36 -2.57 -2.75", "O -1.08 -0.32 -4.01", "O -2.63 -2.28 -2.65", "H -3.17 -2.08 -1.87", "H 2.61 -2.35 -1.80", "O -3.97 -0.24 -0.97", "H 1.77 3.38 -0.63", "O 0.18 1.94 -2.74", "H 4.22 -0.07 -0.58", "H -1.31 -3.99 -0.73", "O 1.68 -0.31 -4.11", "H 3.09 2.37 -2.08", "H -2.58 2.39 -2.05", "H 4.61 -3.88 -0.71", "Ga -1.15 -1.34 -5.58", "Ga -0.01 -4.38 -2.79", "Ga 1.75 -2.24 -4.11", "O 3.09 -2.29 -2.64", "O 2.00 3.73 -1.50", "O 3.22 1.54 -2.60", "Ga -1.19 1.61 -4.08", "O -2.56 1.65 -2.68"]}, "run_times": ["the ground state of a slab in VASP, in PBEsol and then r²SCAN and then HSE06, with its answer to a field (174 atoms): 5,552 s on 16 vCPUs (AMD EPYC).", "a core hole of a slab in VASP, in PBEsol and then r²SCAN and then HSE06, 7 runs (174 atoms): 2,435 to 3,884 s each on 16 vCPUs (AMD EPYC, Intel Xeon)."]}